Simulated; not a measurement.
{"formula": "K2ScNpSe4", "space_group": "P2/m", "property": "refractive index and optical absorption", "method": {"name": "r²SCAN+rVV10 by independent particles, moved to HSE06's gap, without excitons, local fields, phonons or spin–orbit coupling", "program": "dft", "known_error": "We have no test on magnets, and in our tests on 54 other crystals with direct gaps over 1.2 eV, it missed the refractive index measured below the gap by 3% on average."}, "notes": ["Spin–orbit coupling, which is left out, splits a partly filled f shell, and may change the gap and this spectrum markedly.", "The onsets share the error of HSE06's gap. We have no test on such magnets, and in our tests on four magnetic dioxides of actinides HSE06 missed the measured gap by 0.3 eV on average.", "The remaining notes are on the crystal's structure and ground state.", "A partly filled 5f shell has several states in r²SCAN, and a calculation can end in one that is up to 0.1 eV per atom above the lowest, with another gap and another ranking of the magnetic orders.", "The ground state's moments on neptunium are the spins alone, without the orbital moments that spin–orbit coupling brings. The real moments on neptunium, and their order, may be quite different, or they may vanish.", "r²SCAN puts the filled 5f levels of neptunium too high and the empty ones too low, so the real gap may be much wider than r²SCAN's.", "r²SCAN+rVV10 can choose the wrong magnetic order, or give one to a crystal that really has none."], "caution": "Some of these results are doubtful; see the notes after them.", "values": {"refractive_index_at_long_wavelengths": 2.47, "electronic_permittivity": 6.08, "refractive_index_at_589_nm": 2.89, "refractive_index_at_589_nm_by_polarisation": {"nearly perpendicular to the ab plane": 2.35, "at 3° from a": 3.08, "along b": 3.19}, "birefringence_at_long_wavelengths": 0.413, "birefringence_at_589_nm": 0.836, "abbe_number": null, "onset_of_direct_absorption_at_1_per_μm_eV": 1.29, "onset_above_band_gap_eV": 0.04, "onset_of_direct_absorption_at_10_per_μm_eV": 2.06, "direct_absorption_at_589_nm_per_μm": 13, "efficiency_of_an_ideal_solar_cell_0.5_μm_thick_by_direct_absorption_percent": 30.4}, "structure": {"cell": {"a": 7.177, "b": 4.14, "c": 7.914, "beta": 107.53}, "sites": [["K", "1a", 0, 0, 0], ["K", "1e", 0.5, 0.5, 0], ["Sc", "1f", 0, 0.5, 0.5], ["Np", "1g", 0.5, 0, 0.5], ["Se", "2m", 0.2184, 0, 0.7011], ["Se", "2n", 0.2469, 0.5, 0.2917]], "relaxed_in": "r²SCAN+rVV10", "starting_structure": "a calculated one from the Alexandria database"}, "ground_state": {"method": "r²SCAN+rVV10", "program": "dft", "energy_above_hull_meV_per_atom": 21, "magnetic_order": "ferromagnetic", "kind_of_order_is_decided_in_this_method": false}, "notes_on_the_results": {"notes": ["Every transition is moved up by 0.87 eV, which makes the least direct gap 1.27 eV, as in HSE06. The band gap in HSE06 is 1.25 eV, and without phonons nothing is absorbed between the two.", "The transition across r²SCAN+rVV10's least direct gap, at Γ, is weak: its Kane energy 2|p|²/m is 0.37 eV, as a mean over polarisations. The first transition at that point whose mean Kane energy is 1 eV or more lies 1.07 eV higher.", "Some polarisation reaches 1 per μm at 1.27 eV, and at 1.95 eV all of them do, a spread of 0.68 eV. The first polarisation lies along b and the last along c, 90° apart.", "Up to 8 eV, the mean ε₂, smoothed by 0.1 eV, has peaks of 3.8 at 2.2 eV, 7.0 at 4.0 eV and 5.6 at 5.3 eV.", "Light of 589 nm lies above the direct gap, so the index there is the real part of a complex one, which we haven't tested and which can change fast with the wavelength. The mean index doesn't rise from 656 nm to 486, where it is 2.80 and 2.15, so it has no Abbe number.", "Sunlight (AM1.5G) offers 37.6 mA/cm² above the band gap of 1.25 eV, of which a film 500 nm thick on a mirror, with no reflection at its front, absorbs 34.7. With only the radiative loss of a perfect absorber with that gap, a film's efficiency would be 30.4%. That is as uncertain as the absorption near the edge.", "The shift exceeds the gap that it corrects, so the strength of the absorption near the edge is uncertain. Where that absorption is strong, the index is uncertain too, even at long wavelengths. In a magnet one shift for all transitions is crude, and those within an ion's own shell, which colour many such crystals, are missing. With Np, spin–orbit coupling could lower the edge by anything from almost nothing to about 1.2 eV, and no value from this spectrum is corrected for that. If p, d or f levels of Np form a band edge, spin–orbit coupling mixes them, which can brighten a weak or forbidden transition, though not one that parity forbids, and can shrink the spread between polarisations. r²SCAN+rVV10 misplaces the f levels of Np, so the transitions from or to them are unreliable.", "The remaining notes are on the crystal's structure and ground state.", "The magnetic order is undecided, since the lowest states are too close to rank with confidence.", "The gap depends on the order: in r²SCAN+rVV10 and on the same k-points, another state, with opposed spins and no net moment, has a gap that is 0.09 eV wider."]}, "run_times": {"this_property": ["HSE06 single point with band energies, 2 runs (8 atoms, 45 k-points, bands at 8 k-points, spin-polarised): 2.8 to 7.4 min each on 16 vCPUs.", "PBEsol+U single point, 3 runs (8 atoms, 12 k-points, spin-polarised): 10 to 77 s each on 4 vCPUs, summing to 1.9 min.", "PBEsol+U search for the lowest filling of the orbitals (8 atoms, 12 k-points, spin-polarised, light settings): 16 s on 4 vCPUs (Intel Xeon).", "r²SCAN+rVV10 single point with independent-particle optics, 2 runs (8 atoms, 240 k-points, spin-polarised): 44 s (1 k-point for the optics, 28 empty bands) and 20 min (58 empty bands, k·p interpolation between the k-points) on 16 vCPUs.", "Together these used 8.3 vCPU-hours."]}}